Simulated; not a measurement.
{"formula": "CrTi4S8", "space_group": "R-3m", "property": "band gap", "method": {"name": "HSE06, without phonons or spin–orbit coupling", "program": "dft", "known_error": "In our tests HSE06 left no gap in two magnets that are measured to have one of about 1 eV or more."}, "notes": ["The calculation keeps the crystal's symmetry, so it could miss a gap that needs orbitals or charges to order, or atoms to pair.", "The remaining notes are on the crystal's structure and ground state.", "Without a U, r²SCAN can turn an insulating sulfide or selenide with moments into a metal, as r²SCAN did GaV₄S₈ in our tests, though most such metals had no gap in HSE06 either.", "r²SCAN can give a metal moments that are too large, or that the real one lacks, and can choose the wrong order."], "caution": "Some of these results are doubtful; see the notes after them.", "structure": {"cell": {"a": 6.845, "c": 17.848}, "sites": [["Cr", "3a", 0, 0, 0], ["Ti", "3b", 0, 0, 0.5], ["Ti", "9d", 0.5, 0, 0.5], ["S", "6c", 0, 0, 0.245], ["S", "18h", 0.1655, 0.8345, 0.0856]], "relaxed_in": "r²SCAN", "starting_structure": "a calculated one from the Alexandria database"}, "values": {"band_gap_eV": 0.0}, "ground_state": {"method": "r²SCAN", "program": "dft", "energy_above_hull_meV_per_atom": 57, "band_gap_eV": 0.0, "magnetic_order": "ferrimagnetic"}, "notes_on_the_results": {"notes": ["Neither spin has a gap at the Fermi level in HSE06.", "HSE06's state is the lower of two that were found with the d or f orbitals filled differently, by 23 meV per atom.", "The remaining notes are on the crystal's structure and ground state.", "The crystal lies 57 meV per atom above another structure of this formula, one built by analogy with a form of CoTi₄S₈, in space group C2/m."]}, "run_times": {"this_property": ["HSE06 single point with band energies (13 atoms, 4×4×4 k-mesh, bands at 4 k-points, spin-polarised): 3.8 min on 16 vCPUs (AMD EPYC).", "PBEsol+U single point, 5 runs (13 atoms, 16 k-points, spin-polarised): 12 to 71 s each on 4 vCPUs, summing to 3.3 min.", "PBEsol+U search for the lowest filling of the orbitals (13 atoms, 16 k-points, spin-polarised, light settings): 61 s on 4 vCPUs (AMD EPYC).", "PBEsol+U single point, 4 runs (13 atoms, 16 k-points, spin-polarised): 6 to 25 s each on 4 vCPUs, summing to 58 s.", "HSE06 single point with band energies (13 atoms, 4×4×4 k-mesh, bands at 4 k-points, spin-polarised): 2.1 min on 16 vCPUs (Intel Xeon).", "Together these used 1.9 vCPU-hours."]}}